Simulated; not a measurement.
{"formula": "CaV4O9", "space_group": "P4/n", "property": "dielectric response", "method": {"name": "PBEsol+U (U = 2.4 eV on V) perturbation theory, at 0 K, in its magnetic order", "program": "dft", "known_error": "In our tests of PBEsol on magnetic insulators, nearly all with a U, the electronic permittivity was typically 17% above the measured one (17 crystals, whose mean errors ran from 5 to 40%), and the static one typically 15% off, mostly too high, and at worst by about 43% (19, many measured at room temperature)."}, "notes": ["The indices and the reflectance, at normal incidence, hold well below the gap and above the vibrations, and the polarisability is by Clausius and Mossotti's relation. A single permittivity is a mean over directions, and the single index and the reflectance follow from the mean electronic permittivity. The principal indices are listed lowest first, and the birefringence is their spread.", "Tensors have x along a and y in the plane of a and b, and a Born tensor is that of the atom at its site's listed position, with a row for each direction of the field. An element's sites are numbered in the structure's order.", "The listed frequencies are harmonic, at Γ and transverse, with each degenerate set given once. Stability away from Γ wasn't calculated.", "The remaining notes are on the crystal's structure and ground state.", "r²SCAN+U can choose the wrong magnetic order, or give one to a crystal that really has none.", "A U can give moments to a compound with one d electron that really has none, as it does the metal SrVO₃, and VO₂, whose ions really pair."], "caution": "The crystal's structure or ground state is in some doubt; see the notes after the results.", "values": {"static_permittivity": 8.26, "electronic_permittivity": 4.24, "ionic_permittivity": 4.02, "refractive_index": 2.06, "principal_refractive_indices": [2.04, 2.07, 2.07], "birefringence": 0.031, "reflectance_below_the_gap": 0.12, "electronic_polarisability_Å3_per_formula_unit": 21.3, "static_permittivity_tensor": [[8.67, 0, 0], [0, 8.67, 0], [0, 0, 7.46]], "electronic_permittivity_tensor": [[4.29, 0, 0], [0, 4.29, 0], [0, 0, 4.16]], "born_charges_e": [{"site": "Ca", "mean": 2.79, "tensor": [[2.67, 0.04, 0], [-0.04, 2.67, 0], [0, 0, 3.02]]}, {"site": "V", "mean": 3.31, "tensor": [[3.09, 0.11, -0.36], [0.1, 3.64, 0.22], [-0.04, 0.1, 3.19]]}, {"site": "O1", "mean": -2.04, "tensor": [[-2.66, -0.02, 0], [0.02, -2.66, 0], [0, 0, -0.81]]}, {"site": "O2", "mean": -1.43, "tensor": [[-0.99, 0.09, 0.57], [0.13, -0.78, -0.36], [0.39, -0.18, -2.53]]}, {"site": "O3", "mean": -2.06, "tensor": [[-2.21, 0.36, 0.3], [0.35, -2.75, 0.15], [0.13, 0.03, -1.21]]}], "infrared_active_frequencies_cm-1": [117, 130, 186, 202, 204, 232, 256, 256, 300, 319, 341, 427, 485, 489, 544, 545, 637, 644, 959, 976], "permittivity_that_each_adds": [0.05, 0.01, 0.05, 0.37, 0.65, 0.0, 0.0, 0.41, 0.02, 0.09, 0.0, 0.01, 0.18, 0.17, 0.01, 1.69, 0.0, 0.05, 0.03, 0.23], "other_optical_frequencies_cm-1": [124, 127, 133, 134, 171, 172, 179, 188, 210, 219, 221, 246, 247, 248, 268, 276, 278, 318, 333, 338, 339, 364, 372, 374, 412, 420, 441, 486, 487, 501, 524, 556, 589, 676, 688, 688, 955, 964, 974, 1008], "highest_polar_longitudinal_frequency_cm-1": 1059}, "structure": {"origin_choice": 2, "cell": {"a": 8.303, "c": 5.007}, "sites": [["Ca", "2c", 0.25, 0.25, 0.3361], ["V", "8g", 0.0367, 0.6589, 0.1306], ["O", "2a", 0.25, 0.75, 0], ["O", "8g", 0.0002, 0.3227, 0.5552], ["O", "8g", 0.0434, 0.1431, 0.0334]], "relaxed_in": "r²SCAN+U (U = 1 eV on V)", "starting_structure": "a measured one from the Crystallography Open Database"}, "ground_state": {"method": "r²SCAN+U", "program": "dft", "energy_above_hull_meV_per_atom": 6, "magnetic_order": "antiferromagnetic", "kind_of_order_is_decided_in_this_method": false}, "notes_on_the_results": {"notes": ["Perturbation theory here doesn't take r²SCAN+U with spin, so the crystal was relaxed again in PBEsol+U, with a U of 2.4 eV on V. These results are for that crystal, and the structure that is given is the one from which it began. The new cell is 0.5% smaller, and its gap on the k-mesh is 2.30 eV.", "Of the 4.02 that the ions add to the mean permittivity, 1.69 comes from the vibration at 545 cm⁻¹ (kinetic energy 68% O and 32% V), 0.65 from that at 204 cm⁻¹ (82% Ca and 11% O) and 0.41 from that at 256 cm⁻¹ (60% O and 31% Ca). The lowest vibration that adds 0.1 or more is at 202 cm⁻¹ (61% O, 22% Ca and 17% V), and adds 0.37. The polar vibrations' mean frequency, weighted by what each adds and taken over inverse squares, is 311 cm⁻¹. That leaves out those under 186 cm⁻¹, which together add only 0.06.", "The lowest optical vibration's kinetic energy is 52% V and 46% O, and the highest one's 74% O and 26% V.", "The structure's symmetry forbids piezoelectricity.", "The remaining notes are on the crystal's structure and ground state.", "Learned potentials relaxed some other structures of this formula and put them higher, and DFT didn't calculate them, so one may still be lower.", "The magnetic order is undecided, since the lowest states are too close to rank with confidence."]}, "run_times": {"this_property": ["PBEsol+U single point, 3 runs (56 atoms, spin-polarised): from 17 s (3×3×3 k-mesh) to 1.9 min (64 k-points) on 16 vCPUs, summing to 2.5 min.", "PBEsol+U search for the lowest filling of the orbitals (56 atoms, 4 k-points, spin-polarised, light settings): 26 s on 4 vCPUs (AMD EPYC).", "PBEsol+U relaxation (56 atoms, 3×3×3 k-mesh, spin-polarised, 5 steps): 76 s on 16 vCPUs (AMD EPYC).", "PBEsol+U single point with band energies, 2 runs (56 atoms, 64 k-points, spin-polarised): 46 s (bands at 11 k-points) and 70 s (bands at 29 k-points) on 16 vCPUs (AMD EPYC).", "PBEsol+U DFPT Γ-point phonons, permittivity and Born charges with their ground state (56 atoms, 36 k-points, 144-point k-mesh for the field's response in a reduced basis, spin-polarised): 2.6 h on 32 vCPUs (Intel Xeon).", "Together these used 86 vCPU-hours."]}}